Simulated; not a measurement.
{"formula": "AuTe2Br", "space_group": "Cm", "property": "plasma frequency and Fermi velocity", "method": {"name": "r²SCAN+rVV10", "program": "The DFT code and BoltzTraP2 26.3.1", "known_error": "In our tests on 28 metals, its plasma frequencies missed the measured ones by 13% in the median and were mostly too high, most of all in the magnets Fe and FeSn, at 1.7 and 2.6 times the measured."}, "notes": ["BoltzTraP2 interpolated the bands from 1403 irreducible k-points. The sums over the Fermi surface are at 300 K, without spin–orbit coupling. The plasma frequency is Drude's, unscreened. All electrons are taken to have one mean free path λ, which isn't calculated. Correlations that make electrons heavier are left out."], "caution": "Some of these results are doubtful; see the notes after them.", "structure": {"cell": {"a": 12.896, "b": 4, "c": 4.809, "beta": 105.98}, "sites": [["Au", "2a", 0, 0, 0], ["Te", "2a", 0.4136, 0, 0.6335], ["Te", "2a", 0.5864, 0, 0.3626], ["Br", "2a", 0.2375, 0, 0.9171]], "relaxed_in": "r²SCAN+rVV10", "starting_structure": "a calculated one from the Open Quantum Materials Database"}, "values": {"plasma_frequency_eV": 0.88, "rms_fermi_velocity_1e5_m_per_s": 3.61, "resistivity_times_mean_free_path_1e-16_ohm_m2": 243, "lowest_plasma_frequency_eV": 0.38, "highest_plasma_frequency_eV": 1.1, "resistivity_times_mean_free_path_along_best_axis_1e-16_ohm_m2": 175, "resistivity_times_mean_free_path_along_worst_axis_1e-16_ohm_m2": 923}, "ground_state": {"method": "r²SCAN+rVV10", "program": "dft", "energy_above_hull_meV_per_atom": 18, "magnetic_order": "none"}, "notes_on_the_results": {"notes": ["The plasma frequency is 1.10 eV along b, 1.00 at 12° from the normal to the ab plane and 0.38 at 12° from a, with a root mean square of 0.88. On their own k-mesh, these sums have 0.068 states per eV and atom at the Fermi level.", "The resistivity times λ is 175 × 10⁻¹⁶ Ω m² along b, 181 at 13° from the normal to the ab plane and 923 at 13° from a, with a harmonic mean of 243.", "In this method it has few carriers, whose number rests on a slight overlap of the bands, so these figures are only rough.", "The remaining notes are on the crystal's structure and ground state.", "The crystal lies 18 meV per atom above another structure of this formula, one built by analogy with a form of AuTe₂Cl, in space group Cmcm."]}, "run_times": {"this_property": ["r²SCAN+rVV10 single point with band energies, 5 runs (4 atoms, 384 k-points): from 7 s (bands at 208 k-points) to 13 s (bands at 320 k-points) on 16 vCPUs, summing to 50 s.", "BoltzTraP2, band interpolation and Boltzmann transport, 3 runs (4 atoms, 2 bands): from 2 s (208 irreducible k-points) to 7 s (1,403 irreducible k-points) on 4 vCPUs (AMD EPYC), summing to 12 s.", "Together these used 14 vCPU-minutes."]}}